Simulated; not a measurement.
{"formula": "AgHf2(PO4)3", "space_group": "R-3c", "property": "orbital make-up of the electronic states", "method": {"name": "r²SCAN, with Löwdin's projections of the states", "program": "our DFT code", "known_error": "In our tests on 61 crystals, our DFT code and VASP agreed within 0.05 eV on a centre and 1 point on a share nine times in ten, but another choice of orbitals often changes a share by 10 to 60% of itself, and typically moves a centre by 0.1 eV, or by 0.3 for an early metal's d and 0.7 for a metal's p."}, "notes": ["Our DFT code projects the states on free atoms' orbitals, made orthogonal by Löwdin's method, and our own script averages over energy, so counts and shares are approximate.", "A shell's centre is the mean energy of the middle 80% of its filled states, over all its element's atoms, and its marks are the means around their 10% and 90% points. Its count includes its share of the bonds, so a formally empty shell has one too.", "What a shell has below the lowest energy that is counted, as in the 2s bands of N, O and F, is left out, so its count can be short.", "Energies are from the valence-band top, and states are counted down to −12 eV. A shell may have gaps between its marks, so its centre is a mean and needn't be a level. Weight in a distant band can pull a mark far out, and the centre too.", "The shares of the highest filled and the lowest empty state are means over any states that are degenerate with them. Those within 0.3 eV can differ, since a flatter band nearby can outweigh that state.", "These states are calculated without spin–orbit coupling, which would split Hf 5d.", "The remaining notes are on the crystal's structure and ground state.", "r²SCAN puts Cu's and Ag's filled d levels too high, so such a compound's gap is typically 0.8 to 1.5 eV too narrow, and can close."], "caution": "Some of these results are doubtful; see the notes after them.", "structure": {"cell": {"a": 8.83, "c": 22.731}, "sites": [["Ag", "6b", 0, 0, 0], ["Hf", "12c", 0, 0, 0.1451], ["P", "18e", 0.2895, 0, 0.25], ["O", "36f", 0.0177, 0.2, 0.195], ["O", "36f", 0.0247, 0.195, 0.9121]], "relaxed_in": "r²SCAN", "starting_structure": "a calculated one from the Materials Cloud three-dimensional crystals database, as copied in the data set Massive Atomic Diversity"}, "values": {"filled_shells": {"Ag 4d": {"electrons_per_atom": 10.0, "centre_eV": -0.88, "lower_mark_eV": -2.2, "upper_mark_eV": -0.1}, "Hf 5d": {"electrons_per_atom": 1.7, "centre_eV": -4.64, "lower_mark_eV": -7.9, "upper_mark_eV": -1.9}, "P 3p": {"electrons_per_atom": 1.0, "centre_eV": -5.73, "lower_mark_eV": -6.8, "upper_mark_eV": -3.0}, "O 2p": {"electrons_per_atom": 5.0, "centre_eV": -3.41, "lower_mark_eV": -7.0, "upper_mark_eV": -1.1}}, "shares_within_0.3_eV_of_the_valence_band_top_percent": {"Ag 4d": 65, "O 2p": 32, "Hf 5d": 1, "the rest": 2}, "shares_within_0.3_eV_of_the_conduction_band_bottom_percent": {"O 2p": 6, "Hf 5d": 1, "the rest": 93}, "shares_of_the_highest_filled_state_percent": {"Ag 4d": 56, "O 2p": 42, "the rest": 2}, "shares_of_the_lowest_empty_state_percent": {"O 2p": 4, "the rest": 96}}, "ground_state": {"method": "r²SCAN", "program": "our DFT code", "energy_above_hull_meV_per_atom": 0, "magnetic_order": "none"}, "notes_on_the_results": {"notes": ["The rest of the states lies in shells that aren't named, such as most elements' outer s, or in no orbital, as between the atoms. At the conduction-band bottom it is so large that the named shells are a poor description. Most metals' empty p shells aren't projected on, so their neighbours' counts and shares take in part of that weight."]}, "run_times": {"this_property": ["Our DFT code, r²SCAN single point with density of states (36 atoms, 4×4×4 k-mesh, 8×8×8 k-mesh for the density of states): 47 s on 16 vCPUs (AMD EPYC)."]}}